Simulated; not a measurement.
{"step": "PF3* → PF2* + F*", "face": "IrSi(011)", "about": "Part of a network of reactions for the thermal atomic layer deposition of IrSi on itself. The slab was cut from the crystal at rev-vdW-DF2's lattice (a = 5.556, b = 3.295, c = 6.265 Å), and is 7.4 Å thick, with its lowest 50% of atoms held and Si outermost. In rev-vdW-DF2 it had the lowest surface energy, by only 1 to 3%, of 38 endings of 9 low-index faces that aren't polar, each in its smallest cell, at chemical potentials midway between those of the film's equilibria with its two neighbouring solids. In rev-vdW-DF2's tests of this slab with Cl, CO and an adatom, a finer k-mesh than the energies' moved an energy of adsorption by up to 0.03 eV (1.6%), and more held layers by 0.07 eV (4.1%), where the percentages are of those energies' mean size.", "method": "Plane-wave PAW DFT in our DFT code. rev-vdW-DF2 made the structures and vibrations, from starts that learned potentials proposed, and r²SCAN+rVV10, optB88-vdW and RPBE are single points on those structures. optB88-vdW is close kin to rev-vdW-DF2, so their agreement shows little, and RPBE has no dispersion, so it binds large fragments too weakly. A star marks what is adsorbed. Each fragment is alone in its cell on a clean face, where a film that grows is crowded and rough. Energies are electronic, with no zero-point energy unless they say so. The slab is Ir48Si48, with its lowest 48 atoms held, in a cell of 1.57 nm² by 22.5 Å, with a dipole correction. Its k-mesh is 2×2 shifted for structures and 2×2 shifted for energies, which are extrapolated from a Gaussian smearing of 0.2 eV. Each energy had a search for lower electronic states. rev-vdW-DF2's also tested for a magnet, and the other methods have spin only where it found one. Wavenumbers are with the slab held still, so by the reduced mass the stretch of a bond to one of its atoms is too low, by up to about half where that atom is much the lighter. Reactants and products are each at their lowest found, and apart, from runs that aren't among those timed here. Free molecules and solids were relaxed in rev-vdW-DF2 too, in cells and meshes of their own, and each method has one cutoff for them and the slab. Atoms count as bonded within 1.22 times the sum of their covalent radii plus 0.1 Å, and hollows of different stacking aren't told apart.", "search": "The learned potential PET-MAD began 18 scans and 40 guesses with the bonds half made, and refined the lowest, which it also tried at 24 other places. Another learned potential climbed from 32 copies of the lowest tops. DFT tried 3 of the lowest paths, and a lower one may exist. Moves between sites and conformers are taken to be faster than the step. One calculator jumped between all these structures, which is the likely cause of any warning on its trajectory's energy.", "known_errors": ["Against 15 barriers of small molecules on Ru, Rh, Ir and NiAl, derived from measurements (three are those of functionals that match molecular beams, one of them RPBE), the mean absolute error was 0.41 eV (46% of the mean size) in rev-vdW-DF2, 0.50 (55%) in r²SCAN+rVV10, 0.35 (39%) in optB88-vdW and 0.16 (18%) in RPBE. On average rev-vdW-DF2 put the 7 from the gas 0.56 eV (77%) too low, the 5 splittings on the surface 0.29 eV (31%) too low and the 3 recombinations 0.28 eV (22%) too high. In rev-vdW-DF2, 29 differences between them of over 0.2 eV (0.87 on average) were 58% off, and 86% had the right sign. So rev-vdW-DF2 missed our pass mark (0.2 eV and 25%, with differences under 50% off and 85% right in sign). RPBE met it. Trends between faces are barely tested. No measured case had a halogen, a precursor or a large ligand, or was on Mo or a silicide.", "A random 162 steps were searched again on PET-MAD alone, about three times as hard and from another seed. In rev-vdW-DF2 its top was over 0.1 eV lower (about 14% of a typical barrier) in 24, and that much higher in 11. Only 10 of the lower ones were converged saddles that lead to the products, and those were at most 0.5 eV lower.", "As a test of the program alone, VASP made r²SCAN+rVV10 single points on the same structures for 1099 steps of smaller fragments without spin. Its barriers differed from our DFT code's by a mean 0.004 eV (0.6% of their mean size), and by at most 0.03."], "outcome": "The top is a saddle that was converged on DFT's forces, with a negative curvature along its mode. DFT relaxations from its two sides gave the structures before and after it. Those could stop at 0.05 eV/Å, so either may be a shelf and no true minimum.", "top_above_the_reactants_eV": {"rev-vdW-DF2": 0.36, "r²SCAN+rVV10": 0.43, "optB88-vdW": 0.37, "RPBE": 0.47, "range": "0.11 eV, 27% of their mean size (0.07 eV without RPBE)"}, "top_above_the_free_molecule_eV": {"rev-vdW-DF2": -0.94, "r²SCAN+rVV10": -1.26, "optB88-vdW": -0.89, "RPBE": -0.23, "range": "1.03 eV, 124% of their mean size (0.37 eV without RPBE)", "signs": "agree"}, "reaction_energy_eV": {"rev-vdW-DF2": -1.17, "r²SCAN+rVV10": -1.25, "optB88-vdW": -1.17, "RPBE": -1.17, "range": "0.08 eV, 7% of their mean size (0.08 eV without RPBE)", "signs": "agree"}, "rates": {"about": "By transition-state theory, at kT/h over the highest in free energy of the top and the two sides, with no tunnelling, diffusion or count of equivalent paths. Where two fragments meet, a constant is per site, and is to be multiplied by both coverages. The adsorbate's atoms vibrate harmonically on a rigid slab, with imaginary modes and those under 50 cm⁻¹ raised to that, which understates the entropy of what is loosely bound.", "°C": [200, 300, 400], "forward": {"rev-vdW-DF2_zero_point_change_to_the_top_eV": -0.03, "rev-vdW-DF2_prefactor_over_the_top_at_300_°C_per_s": "8.6e+11", "log10_rate_constant_per_s": {"rev-vdW-DF2": [8.4, 9.0, 9.5], "r²SCAN+rVV10": [7.7, 8.4, 9.0], "optB88-vdW": [8.3, 8.9, 9.4], "RPBE": [7.2, 8.0, 8.6], "range": [1.2, 1.0, 0.9], "range_without_RPBE": [0.7, 0.6, 0.5]}}, "backward": {"rev-vdW-DF2_zero_point_change_to_the_top_eV": -0.01, "rev-vdW-DF2_prefactor_over_the_top_at_300_°C_per_s": "2.0e+12", "log10_rate_constant_per_s": {"rev-vdW-DF2": [-3.9, -1.1, 0.9], "r²SCAN+rVV10": [-5.5, -2.4, -0.2], "optB88-vdW": [-4.0, -1.2, 0.8], "RPBE": [-5.2, -2.1, 0.0], "range": [1.6, 1.3, 1.1], "range_without_RPBE": [1.6, 1.3, 1.1]}}, "from_the_gas": {"about": "Of an ideal gas that is trapped at every collision, and then either leaves or takes this step, on 15 sites a nm².", "collisions_per_site_and_s_at_10_Pa": [8600.0, 7800.0, 7200.0], "log10_chance_per_collision": {"rev-vdW-DF2": [0.0, 0.0, 0.0], "r²SCAN+rVV10": [0.0, 0.0, 0.0], "optB88-vdW": [0.0, 0.0, 0.0], "RPBE": [-2.9, -3.2, -3.3], "range": [2.9, 3.2, 3.3], "range_without_RPBE": [0.0, 0.0, 0.0]}}}, "in_rev-vdW-DF2": {"apart": {"PF3*": "P to 1 Ir", "F*": "F to 1 Si", "PF2*": "P to 2 Ir"}, "along_the_path": {"before": {"eV_against_the_top_on_the_structures_mesh": -0.35, "parting_P2–F4_Å": 1.58, "bonded": "P to 1 Ir"}, "top": {"eV_against_the_top_on_the_structures_mesh": 0.0, "parting_P2–F4_Å": 1.75, "bonded": "P to 2 Ir; F to 1 Si"}, "after": {"eV_against_the_top_on_the_structures_mesh": -1.51, "parting_P2–F4_Å": 3.27, "bonded": "P to 2 Ir; F to 1 Si"}}, "at_the_top": {"bonds_to_the_slab_Å": {"P2–Ir(s)": [2.28, 2.44], "F4–Si(s)": [2.15]}, "own_bonds_Å": {"F1–P2": 1.61, "P2–F3": 1.59, "P2–F4": 1.75}, "bader_charge_e": -0.21, "bader_charges_e": {"F1": -0.78, "P2": 2.17, "F3": -0.8, "F4": -0.8}, "work_function_eV": {"clean": 4.95, "with_it": 5.14}, "d_band_centre_of_the_bonded_atoms_when_clean_eV": -2.11, "largest_move_of_a_slab_atom_Å": 0.33, "wavenumbers_cm-1": "87i 79 93 168 190 225 298 378 440 521 722 800", "structure_Å": "F1 0.00 0.00 2.61; P2 -0.39 0.98 1.39; F3 -0.06 2.28 2.24; F4 -2.05 0.72 1.87; Ir(s) -1.10 2.00 -0.72; Ir(s) 0.92 0.13 -0.27; Si(s) -3.08 0.84 0.00"}}, "notes": ["No barrier was sought between the gas and its adsorbed state."], "run_times": ["a search for a fragment's poses with the learned potential PET-MAD (100 atoms): 455 s on 16 vCPUs (AMD EPYC).", "a search for a step's saddles with the learned potential PET-MAD (100 atoms): 1,063 s on 16 vCPUs (Intel Xeon).", "rev-vdW-DF2 search for a saddle and its ends in our DFT code, with the learned potential PET-MAD choosing the steps, 2 runs (100 atoms): 764 to 812 s each on 16 vCPUs (AMD EPYC, Intel Xeon).", "rev-vdW-DF2 relaxation of a slab in our DFT code (96 atoms): 55 s on 16 vCPUs (AMD EPYC).", "rev-vdW-DF2 single point on a slab in our DFT code, with a search for lower electronic states, 3 runs (96 to 100 atoms): 24 to 470 s each on 16 vCPUs (AMD EPYC, Intel Xeon).", "r²SCAN+rVV10 single point on a slab in our DFT code, with a search for lower electronic states, 2 runs (96 to 100 atoms): 126 to 376 s each on 16 vCPUs (AMD EPYC, Intel Xeon).", "optB88-vdW single point on a slab in our DFT code, with a search for lower electronic states, 2 runs (96 to 100 atoms): 24 to 39 s each on 16 vCPUs (AMD EPYC).", "RPBE single point on a slab in our DFT code, with a search for lower electronic states, 2 runs (96 to 100 atoms): 22 to 83 s each on 16 vCPUs (AMD EPYC, Intel Xeon).", "searches for saddles and their ends with a learned potential, and not DFT (100 atoms): 13 s on one shared H100.", "rev-vdW-DF2 force constants of an adsorbate by finite differences in our DFT code (100 atoms): 354 s on 16 vCPUs (AMD EPYC)."]}